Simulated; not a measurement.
{"formula": "V5Fe6Sn", "space_group": "Immm", "property": "Bader charges", "method": {"name": "r²SCAN, with Bader's analysis of the density", "program": "our DFT code", "known_error": "In our tests on over 100 crystals, our DFT code's and VASP's mean charges of an element differed by 0.01 e in the median, and by about 0.3 e at most, in perchlorates, where our DFT code's match a calculation with all the electrons."}, "notes": ["Sites are numbered by element in the order of the structure's list, and are given only where an element's atoms differ by 0.05 e or more.", "A Bader charge is not an oxidation state: in a salt it's usually smaller, and in an alloy it also counts how the atoms share the space.", "Our own script averages the atoms' charges, and gives any maximum of the density on a bond between two like atoms of a non-metal or metalloid to those atoms.", "Electrons between the atoms, as in an electride, count as an atom's unless the density has a maximum there.", "The values leave out spin–orbit coupling.", "The remaining notes are on the crystal's structure and ground state.", "r²SCAN puts the magnetic metals Cr, Fe and Co too low in energy beside many of their compounds, so one that has been made can seem unstable, most of all where that element is among its competing phases.", "r²SCAN can give a metal moments that are too large, or that the real one lacks, and can choose the wrong order."], "values": {"mean_charges_e": {"V": 0.83, "Fe": -0.64, "Sn": -0.36}, "charges_of_unlike_sites_e": {"Fe1": -0.59, "Fe2": -0.66}, "mean_basin_volumes_Å3": {"V": 10.7, "Fe": 14.3, "Sn": 18.9}}, "structure": {"cell": {"a": 4.206, "b": 5.986, "c": 12.569}, "sites": [["V", "2a", 0, 0, 0], ["V", "4i", 0, 0, 0.334], ["V", "4j", 0.5, 0, 0.1679], ["Fe", "4h", 0, 0.2752, 0.5], ["Fe", "8l", 0, 0.2371, 0.1748], ["Sn", "2d", 0.5, 0, 0.5]], "relaxed_in": "r²SCAN", "starting_structure": "a calculated one from the Alexandria database"}, "ground_state": {"method": "r²SCAN", "program": "our DFT code", "energy_above_hull_meV_per_atom": 118, "magnetic_order": "ferrimagnetic"}, "run_times": {"this_property": ["Our DFT code, r²SCAN single point with Bader charges (12 atoms, 540 k-points, spin-polarised): 62 s on 16 vCPUs (Intel Xeon)."]}}